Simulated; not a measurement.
{"material": "Al0.75Sc0.25N with Zr on 6.25% of the cation sites and compensating vacancies on 2.08% of the cation sites, as a (0001) film at -2% biaxial strain", "series": ["Al0.75Sc0.25N with 3 X on cation sites and 1 cation vacancy, in a cell of 48 formula units, as a film at -2% strain: the element X changes", "Al0.75Sc0.25N with 3 Zr on cation sites and 1 cation vacancy, in a cell of 48 formula units, as a film: the strain changes"], "method": "Plane-wave PAW DFT in our DFT code, with static nuclei, in a neutral periodic cell of 48 formula units, Al32Sc12Zr3N48. Structures were searched with the learned potential PET-MAD, which also proposed the steps, and relaxed on r²SCAN+rVV10's forces at the k-point (¼, ¼, ¼). Values in r²SCAN, PBEsol and LDA are each relaxed again in that functional, on its own lattice, and HSE06's are single points on the r²SCAN+rVV10 structures. Energies, gaps and charges are taken on four k-points that include Γ, after a search for lower electronic states, which also tries spin in the main method, and in the others if the gap is narrow. A gap is between the last filled and the first empty level there, a defect's included. The smooth cutoff is centred at 570 eV, or 510 eV in HSE06. The film is a bulk cell with no surfaces, whose plane is held at this strain from the same composition's stress-free wurtzite phase (positive is tensile). Its height is free. The cations are in one fixed quasi-random arrangement. Coordinations are Hoppe's effective ones, with their weighted bond lengths. The dopants' and vacancies' sites aren't searched again in the reversed state, so it can differ in energy. Uniform reversal is a climbing elastic band on which the columns of atoms along c are held in step. The atoms are otherwise free. A barrier is its top over the starting state. That top wasn't tested for a second unstable direction, so a lower way may lie beside it. The polarisation is half the charge that a reversal moves along c, by Berry phases. Those phases, and the images' and the reversed state's energies, are at (¼, ¼, ¼). The steepest slope is the field along c at which the band's own path would run downhill throughout. Nothing is relaxed in a field, so it only estimates the intrinsic coercive field. Real films switch by nuclei and moving walls, at lower fields. The free path holds no atoms, and its barrier depends on the cell's size. It was searched with PET-MAD, on which its way between the saddles rests. The other methods have only the saddle that is highest in the main one.", "known_errors": ["The checks against measurements give mean differences, for r²SCAN+rVV10 unless another method is named. Our marks were set beforehand. A value's is in brackets, and changes between compositions or stresses have to be within 50% of their size, with 80% going the right way.", "The polarisation, against the remanent one of AlScN, AlBN, AlYN, AlGdN, GaScN and ZnMgO films: 7% off on 15 values (mark 10%); the changes are 37% off; 6 of 6 go the right way. This met our marks.", "The steepest slope of a uniform reversal's energy against its polarisation, in stress-free cells, against alloy films' coercive fields: 4.0 times as large on 9 values (mark 50%). This missed our marks. In clamped AlScN it's 6 times. Films switch by nuclei and moving walls.", "That slope's relative changes, against those of coercive fields: the changes are 39% off; 12 of 14 go the right way. This met our marks.", "Barriers have no measured values. Other dopants weren't checked, nor the effects of vacancies.", "VASP's r²SCAN+rVV10 differs by 1% on 6 barriers (of 228 meV per formula unit on average).", "In undoped crystals, on 24 barriers (of 409 meV per formula unit on average), the differences from the RPA are 3% for r²SCAN+rVV10, 4% for r²SCAN, 8% for PBEsol, 4% for LDA and 2% for HSE06.", "The free path is searched twice, the second time harder, and the lower sound one is kept. ", "Our DFT code warns that the Berry phases' mesh is coarse, but 2×2×4 k-points changed 7 polarisations by 0.2% at most.", "Another quasi-random arrangement of the dopants changed 12 uniform barriers by 4% on average, and 19 meV per formula unit at most."], "starting_state": {"r²SCAN+rVV10": {"a_A": 3.21, "c_A": 5.044, "c_over_a": 1.571, "mean_u": 0.3935, "least_and_most_buckling_of_a_column_A": [0.07, 0.66], "volume_per_cation_site_A3": 22.51, "by_element": {"Al": {"coordination": 4.0, "bond_A": 1.888, "bader_charge_e": 2.5}, "Sc": {"coordination": 4.0, "bond_A": 2.064, "bader_charge_e": 1.88}, "Zr": {"coordination": 4.4, "bond_A": 2.091, "bader_charge_e": 2.31}, "N": {"coordination": 3.7, "bond_A": 1.927, "bader_charge_e": -2.28}}, "mean_stress_in_the_plane_GPa": -6.6}, "gap_eV": {"r²SCAN+rVV10": 2.72, "HSE06": 3.53}}, "uniform_reversal": {"by the layered hexagonal structure": {"motion": "Each buckled layer flattens, and buckles the other way.", "barrier_meV_per_formula_unit": {"r²SCAN+rVV10": 322.9, "r²SCAN": 329.6, "PBEsol": 276.5, "LDA": 277.4, "HSE06": 317.0}, "polarisation_uC_per_cm2": {"r²SCAN+rVV10": 114.8, "r²SCAN": 115.3, "PBEsol": 113.5, "LDA": 114.2}, "steepest_slope_as_a_field_there_and_back_MV_per_cm": {"r²SCAN+rVV10": [28.2, 27.9], "r²SCAN": [28.4, 28.2], "PBEsol": [24.5, 24.4], "LDA": [25.2, 25.0]}, "reversed_state's_energy_meV_per_formula_unit": {"r²SCAN+rVV10": 9.9, "r²SCAN": 9.2, "PBEsol": 8.5, "LDA": 9.5}, "r²SCAN+rVV10": {"anions'_mean_travel_against_the_cations_A": 1.091, "effective_charge_of_an_anion_over_that_travel_e": -2.96, "images": {"charge_switched_uC_per_cm2": [0.0, 5.1, 14.5, 31.1, 55.6, 84.7, 115.6, 146.7, 175.3, 199.0, 215.2, 224.8, 229.7], "energy_meV_per_formula_unit": [0.0, 9.1, 40.8, 103.3, 197.5, 286.5, 322.4, 286.1, 199.0, 108.9, 48.6, 18.0, 9.9], "largest_force_left_eV_per_A": 0.07}}, "top": {"r²SCAN+rVV10": {"a_A": 3.21, "c_A": 4.626, "c_over_a": 1.441, "mean_u": 0.501, "least_and_most_buckling_of_a_column_A": [-0.03, 0.04], "volume_per_cation_site_A3": 20.64, "by_element": {"Al": {"coordination": 3.3, "bond_A": 1.815, "bader_charge_e": 2.51}, "Sc": {"coordination": 4.1, "bond_A": 2.02, "bader_charge_e": 1.85}, "Zr": {"coordination": 4.3, "bond_A": 2.028, "bader_charge_e": 2.3}, "N": {"coordination": 3.2, "bond_A": 1.863, "bader_charge_e": -2.28}}, "mean_stress_in_the_plane_GPa": -32.5}, "gap_eV": {"r²SCAN+rVV10": 2.0, "HSE06": 2.75}}}}, "lowest_free_path_found": {"search": "PET-MAD relaxed 10 paths, towards 1 reversed state. The one that was kept, by its r²SCAN+rVV10 top, began as the route by the layered hexagonal structure, taken by single columns. It has 17 high summits in PET-MAD, of which r²SCAN+rVV10 refined 1.", "barrier_meV_per_formula_unit": {"r²SCAN+rVV10": 70.3, "r²SCAN": 67.6, "PBEsol": 67.0, "LDA": 69.9, "HSE06": 66.1}, "r²SCAN+rVV10": {"barrier_eV_per_cell": 3.37, "barrier_over_the_lowest_uniform_one": 0.22, "columns_at_the_top": {"under a fifth of the way": 13, "on their way": 2, "over four fifths of the way": 9}}, "top": {"r²SCAN+rVV10": {"a_A": 3.21, "c_A": 5.089, "c_over_a": 1.585, "mean_u": 0.4813, "least_and_most_buckling_of_a_column_A": [-0.67, 0.66], "volume_per_cation_site_A3": 22.71, "by_element": {"Al": {"coordination": 3.9, "bond_A": 1.877, "bader_charge_e": 2.5}, "Sc": {"coordination": 4.0, "bond_A": 2.062, "bader_charge_e": 1.88}, "Zr": {"coordination": 4.4, "bond_A": 2.09, "bader_charge_e": 2.33}, "N": {"coordination": 3.7, "bond_A": 1.919, "bader_charge_e": -2.28}}, "mean_stress_in_the_plane_GPa": -8.2}, "gap_eV": {"r²SCAN+rVV10": 2.5, "HSE06": 3.33}}}, "changes": {"from": "Al0.75Sc0.25N with Zr on 6.25% of the cation sites and compensating vacancies on 2.08% of the cation sites, as a (0001) film at 0% biaxial strain", "the barrier to uniform reversal by the layered hexagonal structure, in meV per formula unit": {"r²SCAN+rVV10": 120.4, "r²SCAN": 118.4, "PBEsol": 116.4, "LDA": 120.6, "HSE06": 118.1, "methods_agree_on_the_sign": "yes"}, "the barrier on the lowest free path found, in meV per formula unit": {"r²SCAN+rVV10": 13.2, "r²SCAN": 11.5, "PBEsol": 14.7, "LDA": 16.5, "HSE06": 11.9, "methods_agree_on_the_sign": "yes"}, "the polarisation that reverses by the layered hexagonal structure, in μC/cm²": {"r²SCAN+rVV10": 13.2, "r²SCAN": 12.9, "PBEsol": 14.4, "LDA": 14.8, "methods_agree_on_the_sign": "yes"}}, "r²SCAN+rVV10_structure_at_the_top_by_the_layered_hexagonal_structure": {"cell_A": [[9.631, 0.0, 0.0], [0.0, 11.12, 0.0], [0.0, 0.0, 9.252]], "fractional_positions": {"Al": "0.9982 0.0068 0.9765; 0.1548 0.2580 0.9699; 0.0029 0.1624 0.2321; 0.1719 0.4078 0.2332; 0.9966 0.9989 0.4693; 0.1586 0.2503 0.4725; 0.9963 0.1610 0.7135; 0.1652 0.4183 0.7072; 0.0033 0.4938 0.9794; 0.1647 0.9263 0.2233; 0.0000 0.4993 0.4644; 0.1614 0.7524 0.4784; 0.9952 0.6697 0.7201; 0.1611 0.9206 0.7214; 0.3315 0.1736 0.2212; 0.5069 0.4084 0.2460; 0.5070 0.2438 0.4706; 0.3299 0.4946 0.9705; 0.4978 0.7490 0.9637; 0.4972 0.9212 0.2246; 0.4989 0.7567 0.4873; 0.4997 0.9183 0.7231; 0.8408 0.2431 0.9864; 0.6647 0.1591 0.2201; 0.6691 0.9967 0.4726; 0.8321 0.2379 0.4626; 0.6704 0.1544 0.7266; 0.8322 0.7540 0.9549; 0.8327 0.9234 0.2306; 0.8329 0.7555 0.4914; 0.6702 0.6745 0.6976; 0.8375 0.9204 0.7163", "Sc": "0.1586 0.7517 0.9633; 0.3278 0.0075 0.9727; 0.5052 0.2552 0.9722; 0.3302 0.0022 0.4717; 0.3273 0.1776 0.7204; 0.5220 0.4197 0.6842; 0.3348 0.6645 0.2190; 0.3379 0.4958 0.4654; 0.3312 0.6650 0.7215; 0.6718 0.9884 0.9751; 0.8292 0.4071 0.2444; 0.6597 0.6627 0.2688", "Zr": "0.9926 0.6713 0.2247; 0.8425 0.4099 0.7026; 0.6735 0.5112 0.9753", "N": "0.9981 0.0006 0.2279; 0.1639 0.2462 0.2278; 0.0006 0.1609 0.4686; 0.1561 0.4121 0.4681; 0.0005 0.0011 0.7186; 0.1410 0.2599 0.7165; 0.0023 0.1665 0.9778; 0.1659 0.4194 0.9737; 0.0124 0.4918 0.2269; 0.1650 0.7656 0.2179; 0.9973 0.6665 0.4704; 0.1521 0.9119 0.4693; 0.0145 0.5114 0.7185; 0.1505 0.7585 0.7270; 0.9796 0.6550 0.9758; 0.1538 0.9247 0.9765; 0.3320 0.0083 0.2253; 0.5022 0.2439 0.2201; 0.3308 0.1824 0.4780; 0.5154 0.4050 0.4644; 0.3299 0.9937 0.7214; 0.5183 0.2436 0.7235; 0.3180 0.1843 0.9662; 0.4943 0.4277 0.9717; 0.3380 0.4825 0.2268; 0.4969 0.7627 0.2299; 0.3295 0.6803 0.4754; 0.5086 0.9177 0.4773; 0.3314 0.4872 0.7117; 0.5080 0.7559 0.7215; 0.3395 0.6585 0.9690; 0.4910 0.9072 0.9717; 0.6646 0.9966 0.2231; 0.8328 0.2296 0.2309; 0.6670 0.1581 0.4681; 0.8485 0.4026 0.4756; 0.6682 0.9927 0.7256; 0.8311 0.2296 0.7186; 0.6819 0.1644 0.9796; 0.8505 0.4031 0.9736; 0.6590 0.4937 0.2017; 0.8234 0.7647 0.2301; 0.6662 0.6800 0.4892; 0.8341 0.9193 0.4781; 0.6857 0.5186 0.7440; 0.8368 0.7556 0.7165; 0.6668 0.6899 0.9688; 0.8535 0.9105 0.9700"}}, "run_times": ["one route's r²SCAN+rVV10 relaxations and elastic bands in our DFT code, with starts and steps from PET-MAD (95 atoms): 651 s on 8 vCPUs (AMD EPYC 9755).", "a search for paths with PET-MAD, and its r²SCAN+rVV10 saddles in our DFT code, 2 runs (95 atoms): 2,494 to 4,226 s each on 16 vCPUs (Intel Xeon 6975P-C).", "r²SCAN+rVV10 single points in our DFT code, with a search for lower electronic states and Bader charges (95 atoms): 522 s on 8 vCPUs (AMD EPYC 9755).", "the phases, bands and saddle relaxed again in r²SCAN, in our DFT code, with steps from PET-MAD (95 atoms): 523 s on 8 vCPUs (AMD EPYC 9755).", "r²SCAN single points in our DFT code, with a search for lower electronic states (95 atoms): 247 s on 8 vCPUs (AMD EPYC 9755).", "the phases, bands and saddle relaxed again in PBEsol, in our DFT code, with steps from PET-MAD (95 atoms): 459 s on 8 vCPUs (AMD EPYC 9755).", "PBEsol single points in our DFT code, with a search for lower electronic states (95 atoms): 55 s on 8 vCPUs (AMD EPYC 9755).", "the phases, bands and saddle relaxed again in LDA, in our DFT code, with steps from PET-MAD (95 atoms): 675 s on 8 vCPUs (AMD EPYC 9755).", "LDA single points in our DFT code, with a search for lower electronic states (95 atoms): 56 s on 8 vCPUs (AMD EPYC 9755).", "HSE06 single points in our DFT code, with a search for lower electronic states (95 atoms): 27 s on one H100.", "r²SCAN+rVV10 single points in our DFT code, with a search for lower electronic states and Berry phases (95 atoms): 467 s on 8 vCPUs (AMD EPYC 9755).", "r²SCAN single points in our DFT code, with a search for lower electronic states and Berry phases (95 atoms): 576 s on 8 vCPUs (AMD EPYC 9755).", "PBEsol single points in our DFT code, with a search for lower electronic states and Berry phases (95 atoms): 126 s on 8 vCPUs (AMD EPYC 9755).", "LDA single points in our DFT code, with a search for lower electronic states and Berry phases (95 atoms): 113 s on 8 vCPUs (AMD EPYC 9755)."]}